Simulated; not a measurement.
{"formula": "MgF2", "space_group": "P4_2/mnm", "property": "a dopant's or impurity's charge states, levels and formation energy", "of": {"defect": "interstitial Ag"}, "series": ["Guests between the atoms in MgF2 (P4_2/mnm)", "Ag between the atoms in different crystals"], "results": {"r²SCAN": {"method": {"name": "r²SCAN supercell at one k-point, searched from several starting structures in PBEsol, corrected for its size, and set against HSE06's band edges, with the energies of the states that are stable or nearly so from a larger supercell of 192 atoms", "program": "VASP 6.6.1 for the supercells and the alignment of the band edges, and our DFT code for the host's permittivities, gap in HSE06 and competing phases, with our own scripts for the search, the relaxations and the size correction", "known_error": "As it's run here, against 10 measured levels of interstitials (all in Si or Ge), this method was 0.08 eV off on average, or 7% of the gap (18% at worst), where guessing mid-gap is 27% off. Any that it didn't find in the gap (2) count as at its edge. That passed our mark. As it's run here, against 33 measured levels of 4d and 5d metals on a site (21 in Si or Ge), this method was 0.18 eV off on average, or 14% of the gap (35% at worst), and mostly too high, where guessing mid-gap is 26% off. Any that it didn't find in the gap (5) count as at its edge. That passed our mark. The tests of the method as it's run here weren't blind: the calculation, and our rules for which values count, were refined after results on those cases had been seen, though nothing was fitted to them. Formation energies were checked only for 8 interstitial 3d metals in Si, and were 0.43 eV (16%) from measured ones on average, and mostly too low.", "formation_energies": "They are VASP's, all lowered by 0.08 eV, which is our DFT code's difference from it on single points at a charge of +1, each with its own elements. That is because VASP's PAW files here are lighter."}, "values": {"host_band_gap_in_HSE06_eV": 9.47, "stable_charges": [2, 1, -1], "further_charges_may_be_stable": true, "transition_levels": [{"charges": "+2/+1", "above_valence_band_eV": 2.31, "below_conduction_band_eV": 7.16}, {"charges": "+1/-1", "above_valence_band_eV": 7.26, "below_conduction_band_eV": 2.21}], "formation_energy_with_fermi_level_at_valence_band_top_eV": {"+3": -2.89, "+2": -2.99, "+1": -0.68, "0": 6.67, "-1": 13.84}, "formation_energy_with_fermi_level_in_mid_gap_eV": 4.06, "growth_for_these_energies": {"favours_the_defect": "most", "chemical_potentials_from_elements_at_0_K_eV": {"Ag": 0.0}, "in_equilibrium_with": ["elemental Ag"]}, "unpaired_electrons": {"+2": 1, "+1": 0, "-1": 0}, "capture_of_a_carrier": {"charge_before": 2, "captures": "electron", "zero_phonon_line_eV": 7.16, "relaxation_energy_eV": 1.87, "mean_phonon_energy_meV": 58, "huang_rhys_factor": 32.2, "classical_barrier_to_nonradiative_capture_eV": 3.76, "emission_peak_if_radiative_eV": 5.29, "emission_width_at_300_K_eV": 0.86}}, "bader_charges": {"method": "Bader's partition of r²SCAN's density in our DFT code, on VASP's structures and spins, in units of e. They are usually much smaller than formal charges.", "by_the_cell's_charge": {"+2": {"guest": 1.26, "nearest_neighbours": [{"element": "F", "count": 4, "mean_charge": -0.78, "in_the_perfect_crystal": -0.9}]}, "+1": {"guest": 0.74, "nearest_neighbours": [{"element": "F", "count": 3, "mean_charge": -0.84, "in_the_perfect_crystal": -0.9}]}, "−1": {"guest": -0.65, "nearest_neighbours": [{"element": "Mg", "count": 3, "mean_charge": 1.75, "in_the_perfect_crystal": 1.8}, {"element": "F", "count": 5, "mean_charge": -0.9, "in_the_perfect_crystal": -0.9}]}}}, "second_code": {"method": "Our DFT code repeated the stable states in r²SCAN as single points on VASP's structures and spins, with its own PAW files and its own energies of the elements. It then searched each for a lower electronic state, with the spin free and the atoms held. The structures, the band edges, any change in a larger supercell and any hydrogen-like estimate are taken from the first calculation, so those aren't checked.", "levels_above_valence_band": {"(+2/+1)": {"VASP_eV": 2.31, "dft_eV": 2.35, "difference_as_percent_of_the_gap": 0.5}, "(+1/−1)": {"VASP_eV": 7.26, "dft_eV": 7.28, "difference_as_percent_of_the_gap": 0.3}}, "formation_energy_from_the_elements_in_mid_gap": {"VASP_eV": 4.13, "dft_eV": 4.05, "difference_as_percent": -1.8}, "search_by_charge": {"+2": "It found no state more than 0.05 eV lower.", "+1": "It found no state more than 0.05 eV lower.", "−1": "It found no state more than 0.05 eV lower."}}, "g0w0": {"method": "Our DFT code ran G₀W₀ from r²SCAN, without spin–orbit coupling, on the host's own cell, with a k-mesh of 5×3×3, and on the defect's closed shells, with the supercell's 78 sites and one k-point. A closed shell's quasiparticle gives the level with the atoms held, and our own code corrects that for the cell's size, taking its charge as a point. VASP's energy of the relaxation that follows is added where an electron leaves, and subtracted where one arrives. A level that takes several electrons at once is the mean of its steps. These levels weren't converged in the cell's size or checked against measurements, and a d or f level can depend strongly on the functional from which G₀W₀ starts.", "host's_gap_eV": 12.54, "levels": {"(+2/+1)": {"r²SCAN's_level_as_percent_of_HSE06's_gap": 24, "G₀W₀'s_level_above_its_valence_band_eV": 3.74, "as_percent_of_its_gap": 30, "steps": [{"from_charge": 1, "to_charge": 2, "G₀W₀'s_level_with_the_atoms_held_eV": 2.08, "r²SCAN's_relaxation_energy_eV": 1.67, "change_in_a_larger_supercell_eV": -0.01}]}, "(+1/−1)": {"r²SCAN's_level_as_percent_of_HSE06's_gap": 77, "G₀W₀'s_level_above_its_valence_band_eV": 9.29, "as_percent_of_its_gap": 74, "steps": [{"from_charge": 1, "to_charge": 0, "G₀W₀'s_level_with_the_atoms_held_eV": 11.48, "r²SCAN's_relaxation_energy_eV": 1.91, "change_in_a_larger_supercell_eV": -0.04}, {"from_charge": -1, "to_charge": 0, "G₀W₀'s_level_with_the_atoms_held_eV": 7.0, "r²SCAN's_relaxation_energy_eV": 2.07, "change_in_a_larger_supercell_eV": -0.04}]}}}}, "HSE06": {"method": {"name": "HSE06 supercell at one k-point, with the atoms relaxed from where r²SCAN left them after a search in PBEsol, and also from where the other hybrid did, and corrected for its size, with r²SCAN's changes of energy in a larger supercell of 192 atoms", "program": "Our DFT code, after the semilocal runs in VASP 6.6.1, with our own scripts for the search, the relaxations and the size correction", "known_error": "As it's run here, against 9 measured levels of interstitials (all in Si or Ge), this method was 0.13 eV off on average, or 12% of the gap (28% at worst), where guessing mid-gap is 26% off. Any that it didn't find in the gap (2) count as at its edge. That missed our pass mark, since it lacked over a fifth of the levels. It gave no value for 1 more. As it's run here, against 33 measured levels of 4d and 5d metals on a site (21 in Si or Ge), this method was 0.12 eV off on average, or 10% of the gap (32% at worst), and mostly too high, where guessing mid-gap is 26% off. Any that it didn't find in the gap (6) count as at its edge. That passed our mark. The tests of the method as it's run here weren't blind: the calculation, and our rules for which values count, were refined after results on those cases had been seen, though nothing was fitted to them."}, "values": {"host_band_gap_eV": 9.47, "stable_charges": [2, 1, -1], "transition_levels": [{"charges": "+2/+1", "above_valence_band_eV": 2.17, "below_conduction_band_eV": 7.29}, {"charges": "+1/-1", "above_valence_band_eV": 7.39, "below_conduction_band_eV": 2.08}]}}, "DD-RSH-CAM": {"method": {"name": "DD-RSH-CAM supercell at one k-point, with the atoms relaxed from where r²SCAN left them after a search in PBEsol, and also from where the other hybrid did, and corrected for its size, with r²SCAN's changes of energy in a larger supercell of 192 atoms", "program": "Our DFT code, after the semilocal runs in VASP 6.6.1, with our own scripts for the search, the relaxations and the size correction", "known_error": "As it's run here, against 9 measured levels of interstitials (all in Si or Ge), this method was 0.23 eV off on average, or 20% of the gap (54% at worst), and mostly too high, where guessing mid-gap is 26% off. Any that it didn't find in the gap (2) count as at its edge. That missed our pass mark, since it lacked over a fifth of the levels. It gave no value for 1 more. As it's run here, against 31 measured levels of 4d and 5d metals on a site (21 in Si or Ge), this method was 0.17 eV off on average, or 13% of the gap (32% at worst), and mostly too high, where guessing mid-gap is 25% off. Any that it didn't find in the gap (6) count as at its edge. That passed our mark. It gave no value for 2 more. The tests of the method as it's run here weren't blind: the calculation, and our rules for which values count, were refined after results on those cases had been seen, though nothing was fitted to them."}, "values": {"host_band_gap_eV": 14.21, "stable_charges": [3, 2, 1, -1], "further_charges_may_be_stable": true, "transition_levels": [{"charges": "+3/+2", "above_valence_band_eV": 2.09, "below_conduction_band_eV": 12.13}, {"charges": "+2/+1", "above_valence_band_eV": 5.22, "below_conduction_band_eV": 8.99}, {"charges": "+1/-1", "above_valence_band_eV": 11.09, "below_conduction_band_eV": 3.13}], "capture_of_a_carrier": {"charge_before": 2, "captures": "electron", "zero_phonon_line_eV": 8.99, "relaxation_energy_eV": 2.17, "mean_phonon_energy_meV": 61, "huang_rhys_factor": 35.4, "classical_barrier_to_nonradiative_capture_eV": 5.37, "emission_peak_if_radiative_eV": 6.82, "emission_width_at_300_K_eV": 0.94}}}}, "formation_energy_from_the_elements_in_mid_gap": {"about": "The guest comes from its element at 0 K, and any atom that it replaces returns to its own, so no compound limits their chemical potentials. The Fermi level is in the middle of HSE06's gap, and each method has its own lowest charge there. The elements have r²SCAN's structures and magnetic orders in each method, but for weak moments and moves worth under 0.05 eV, and any change that r²SCAN found in a larger supercell is added in each. Unless it's noted otherwise, the r²SCAN and rev-vdW-DF2 values are VASP's, shifted by our DFT code's difference from it on single points in r²SCAN. The HSE06 value comes from the same code and supercells as its levels, with no dispersion forces. The rev-vdW-DF2 value comes from single points in VASP on r²SCAN's structures and spins, at each charge within 0.5 eV of the lowest in r²SCAN. HSE06's and rev-vdW-DF2's formation energies haven't been checked against measurements.", "r²SCAN": {"program": "VASP, shifted towards our DFT code", "charge": 1, "energy_eV": 4.05}, "HSE06": {"program": "our DFT code", "charge": 1, "energy_eV": 4.18, "by_charge_with_fermi_level_at_valence_band_top_eV": {"+2": -2.73, "+1": -0.55, "−1": 14.22}}, "rev-vdW-DF2": {"program": "VASP, shifted towards our DFT code", "charge": 1, "energy_eV": 4.38}, "agreement": {"on_the_sign": "they agree", "spread_eV": 0.33, "spread_as_percent_of_the_mean_size": 8}}, "explaining_quantities": {"about": "These are for the first supercell, and the charges that came out stable, except those whose energy is only an estimate. Each functional relaxes from the last one's structure, and stops once it's predicted to gain under 8 meV more (16 in r²SCAN, after its first step), so distances may be a few hundredths of an Å off its own minimum, or still the last one's. One k-point can split bonds that should be equal, by as much as 6% for a soft centre in a narrow gap, and so a splitting of that size doesn't show a real distortion. A guest's move off its site may be false too. Orbitals are Kohn–Sham ones at the supercell's one k-point, which misses the band edges, and count from that functional's own valence-band top with no correction for the cell's charge, so they aren't transition levels. The nearest atoms needn't all be bonded.", "host_band_edges_on_r²SCAN's_structure_with_the_mean_potentials_aligned": {"r²SCAN": {"valence_band_top_eV": 0.0, "conduction_band_bottom_eV": 8.05}, "HSE06": {"valence_band_top_eV": -1.13, "conduction_band_bottom_eV": 8.34}}, "host_static_permittivity_in_r²SCAN_principal_values": [4.6, 5.4, 5.4], "r²SCAN": {"moments_and_shares": "within VASP's atomic spheres", "by_charge": {"+2": {"nearest_atoms_Å": {"F": [2.0, 2.0, 2.41, 2.46]}, "largest_move_of_a_host_atom_Å": 2.08, "the_cell's_moment_μB": 1, "moment_on_the_guest_μB": 0.61, "highest_filled_orbital": {"eV": 0.53, "percent_on_the_guest": 50}, "lowest_empty_orbital": {"eV": 1.89, "percent_on_the_guest": 65}}, "+1": {"nearest_atoms_Å": {"F": [2.16, 2.17, 2.17, 2.67]}, "largest_move_of_a_host_atom_Å": 2.0, "the_cell's_moment_μB": 0, "highest_filled_orbital": {"eV": 2.64, "percent_on_the_guest": 81}, "lowest_empty_orbital": {"eV": 7.66, "percent_on_the_guest": 47}}, "-1": {"nearest_atoms_Å": {"Mg": [2.44, 2.59, 2.59, 3.0], "F": [2.45, 2.46, 2.48, 2.76, 2.78]}, "largest_move_of_a_host_atom_Å": 2.31, "the_cell's_moment_μB": 0, "highest_filled_orbital": {"eV": 4.84, "percent_on_the_guest": 57}, "lowest_empty_orbital": {"eV": 8.66, "percent_on_the_guest": 19}}}}, "HSE06": {"moments_and_shares": "Hirshfeld's and Voronoi's, in our DFT code", "by_charge": {"+2": {"nearest_atoms_Å": {"F": [1.99, 1.99, 2.09, 2.4, 2.47]}, "largest_move_of_a_host_atom_Å": 2.09, "the_cell's_moment_μB": 1, "moment_on_the_guest_μB": 0.66, "highest_filled_orbital": {"eV": 0.55, "percent_on_the_guest": 41}, "lowest_empty_orbital": {"eV": 3.78, "percent_on_the_guest": 65}}, "+1": {"nearest_atoms_Å": {"F": [2.14, 2.16, 2.16, 2.66]}, "largest_move_of_a_host_atom_Å": 2.01, "the_cell's_moment_μB": 0, "highest_filled_orbital": {"eV": 2.68, "percent_on_the_guest": 74}, "lowest_empty_orbital": {"eV": 9.27, "percent_on_the_guest": 24}}, "-1": {"nearest_atoms_Å": {"F": [2.43, 2.45, 2.47, 2.75, 2.77], "Mg": [2.47, 2.57, 2.61, 2.99]}, "largest_move_of_a_host_atom_Å": 2.32, "the_cell's_moment_μB": 0, "highest_filled_orbital": {"eV": 5.67, "percent_on_the_guest": 40}, "lowest_empty_orbital": {"eV": 10.05, "percent_on_the_guest": 10}}}}, "DD-RSH-CAM": {"moments_and_shares": "Hirshfeld's and Voronoi's, in our DFT code", "by_charge": {"+3": {"nearest_atoms_Å": {"F": [1.83, 1.84, 1.88, 1.94]}, "largest_move_of_a_host_atom_Å": 2.09, "the_cell's_moment_μB": 0, "highest_filled_orbital": {"eV": -0.2, "percent_on_the_guest": 0}, "lowest_empty_orbital": {"eV": 7.78, "percent_on_the_guest": 57}}, "+2": {"nearest_atoms_Å": {"F": [1.97, 1.97, 2.39]}, "largest_move_of_a_host_atom_Å": 2.13, "the_cell's_moment_μB": 1, "moment_on_the_guest_μB": 0.77, "highest_filled_orbital": {"eV": 0.38, "percent_on_the_guest": 33}, "lowest_empty_orbital": {"eV": 9.52, "percent_on_the_guest": 75}}, "+1": {"nearest_atoms_Å": {"F": [2.14, 2.16, 2.17, 2.67]}, "largest_move_of_a_host_atom_Å": 2.06, "the_cell's_moment_μB": 0, "highest_filled_orbital": {"eV": 3.12, "percent_on_the_guest": 75}, "lowest_empty_orbital": {"eV": 14.16, "percent_on_the_guest": 20}}, "-1": {"nearest_atoms_Å": {"F": [2.43, 2.43, 2.45, 2.81, 2.83], "Mg": [2.54, 2.64, 2.65]}, "largest_move_of_a_host_atom_Å": 2.52, "the_cell's_moment_μB": 0, "highest_filled_orbital": {"eV": 7.86, "percent_on_the_guest": 41}, "lowest_empty_orbital": {"eV": 14.71, "percent_on_the_guest": 13}}}}}, "structure": {"host": {"relaxed_in": "r²SCAN", "relaxed_by": "our DFT code", "cell": {"a": 4.619, "c": 3.045}, "sites": [["Mg", "2a", 0, 0, 0], ["F", "4f", 0.303, 0.303, 0]], "starting_structure": "a measured one from the Crystallography Open Database"}, "defect_in_r²SCAN": {"supercell_vectors_Å": [[9.239, 0.0, -3.045], [0.0, 4.619, -9.134], [4.619, 9.239, 0.0]], "the_16_nearest_atoms_from_the_guest_by_charge_Å": {"+2": [["F", -0.25, 0.38, -1.95], ["F", -0.25, 0.39, 1.95], ["F", -0.54, -2.03, 0.0], ["F", 2.15, 1.09, 0.0], ["F", -0.44, 2.42, -0.01], ["F", -2.42, 0.91, 0.04], ["F", 1.95, -1.36, 1.48], ["F", 1.95, -1.37, -1.49], ["Mg", -1.56, 1.92, 1.61], ["Mg", -1.61, 1.87, -1.63], ["Mg", 2.93, -0.61, 0.0], ["Mg", 0.94, -0.62, -3.12], ["Mg", 0.94, -0.6, 3.12], ["F", -2.77, -1.39, 1.47], ["F", -2.78, -1.39, -1.51], ["Mg", -1.5, -2.88, -1.55]], "+1": [["F", -0.34, -2.13, 0.01], ["F", -0.01, 0.97, -1.94], ["F", -0.03, 0.97, 1.95], ["F", -2.34, 1.27, 0.04], ["F", 2.28, 1.48, 0.0], ["F", 2.06, -1.04, -1.52], ["F", 2.06, -1.04, 1.53], ["Mg", 2.94, -0.24, 0.01], ["F", -0.47, 3.0, -0.01], ["Mg", -1.43, 2.22, -1.59], ["Mg", -1.4, 2.26, 1.58], ["Mg", 0.99, -0.19, -3.06], ["F", -2.68, -1.06, 1.47], ["F", -2.67, -1.07, -1.49], ["Mg", 0.99, -0.18, 3.08], ["Mg", -1.41, -2.61, -1.53]], "-1": [["Mg", -0.12, 2.44, 0.09], ["F", 1.86, -1.59, 0.03], ["F", 1.55, 0.86, -1.71], ["F", 1.53, 0.85, 1.77], ["Mg", -1.98, -0.64, 1.55], ["Mg", -1.98, -0.67, -1.54], ["F", -0.6, -2.19, -1.56], ["F", -0.63, -2.19, 1.61], ["Mg", 0.34, -2.98, 0.04], ["F", -2.04, 2.3, 0.46], ["Mg", 2.76, -0.62, 1.59], ["F", -1.01, 0.28, -3.07], ["Mg", 2.81, -0.6, -1.55], ["F", -1.04, 0.3, 3.09], ["F", -2.9, -1.56, 0.0], ["F", -0.59, 2.77, -1.73]]}}}, "notes": {"on all the methods": ["Charges from +3 to −1 were calculated, in a supercell of 78 atoms whose images lie 9.7 Å apart. There, at one mean-value k-point, away from Γ, VASP relaxed 146 defect structures with PBEsol, and then, with r²SCAN, the best at each charge that the defect held. A relaxation stops, often at its first step in the second functional, once it is predicted to gain under 4 meV more in the first or 8 meV in the second (16 after its first step), and that gain is counted. One that runs out of steps may have up to 50 meV left. The size correction (after Kumagai and Oba) uses a static permittivity of 4.6 to 5.4 by axis. Of the structures in PBEsol, 112 began from random places, at charges of +3, +2, +1, 0 and −1, and four of these came to no usable end. An earlier best structure at each such charge was also relaxed further in PBEsol, towards a tolerance of 0.2 meV. Where PBEsol left other forms near the best there, the lowest few were relaxed in r²SCAN too. Last, ten in PBEsol began from the best structure of a nearby charge. That stage, with its finds carried to nearby charges, lowered the first supercell's own state by 0.37 eV at −1.", "Only its likeliest places and some random ones were calculated, so a lower one may have been missed.", "A guest that takes a host atom's site, and leaves that atom between the others, can count as this defect too, but the search often misses such forms. The values aren't compared with those of the two as separate defects, which may cost less.", "Only the nearest neighbours are listed, so longer bonds may be left out.", "Every value leaves out spin–orbit coupling, which in r²SCAN hardly changes the host's gap.", "The host was relaxed with its symmetry kept. On a coarser k-mesh that both codes took, VASP's gap with the supercell's PAW files differs from our DFT code's in HSE06 by −0.035 eV (−0.4%), and in DD-RSH-CAM by −0.087 eV (−0.6%). The conduction-band bottom is set by our DFT code's gap, so depths below it from VASP's cells would change by as much against VASP's own.", "DD-RSH-CAM's share of exact exchange comes from the electronic permittivity in r²SCAN, and wasn't made self-consistent. Fitted to the screening in the random-phase approximation on r²SCAN's bands, its inverse range is 1.53 Å⁻¹.", "The search can still miss a lower structure. In 91 settled defects of a random sample, twelve further random starting structures at each charge that they held lowered the least energy at some Fermi level by over 0.1 eV in 11, in r²SCAN's first supercell. The median of those falls was 0.4 eV (17% of the gap), and the largest 1.9 eV. Counting unstable charges too, 27 of 424 states fell by over 0.1 eV. This record's search had one more round than was tested there, and how often that still misses a structure wasn't measured.", "At a charge of −1, the search's last stage replaced its earlier state, for a gain of under 0.5 eV. That earlier state could still be the lower in a larger supercell or a hybrid.", "To scale any error here, 0.1 eV is 1.1% of this crystal's gap in HSE06. The tests and other runs of ours that the methods' notes cite mostly used earlier builds of the programs."], "on r²SCAN": ["Aligned by the mean electrostatic potential, HSE06's valence-band top lies 1.13 eV below r²SCAN's, and its conduction-band bottom 0.29 eV above r²SCAN's, whose gap is 8.05 eV with the supercell's settings. Unless it is said below, a deep level stays put while those edges move, so its depth changes by that edge's shift.", "With r²SCAN, VASP also relaxed the states that are stable or nearly so in a larger supercell, of 192 atoms whose images lie 13.1 Å apart, and corrected them likewise. That changed their energies by 0.00 eV at +2, 0.00 eV at +1, −0.04 eV at 0 and −0.08 eV at −1. One more state was run in that cell, but at a charge of +3, not every run there finished and came to rest, so its energy is less sure. The results include those changes, while the structures and the relaxation that follows a capture are the first cell's. Any other charge takes the change of the nearest one that was repeated. Counting from the valence-band top, the first cell alone gave (+2/+1) at 2.32 eV; (+1/−1) at 7.29 eV.", "The level (+1/−1) takes more than one electron at once, but there the charge 0 lies 0.09 eV higher, so near that a negative U isn't shown.", "At a charge of +1, it has 3 F at 2.17 Å, and one Mg atom has moved 2.0 Å away from it. At a charge of +2, with one unpaired electron and 61% of the atoms' spin on one Ag, it has 4 F at 2.00 to 2.41 Å, and one Mg atom has moved 2.1 Å away from it. At a charge of −1, it has 3 Mg at 2.44 to 2.59 Å and 5 F at 2.45 to 2.78 Å, and one F atom has moved 2.3 Å away from it.", "At a charge of +2 the defect can capture an electron from the conduction-band bottom, which frees 7.16 eV. The atoms then move, by 5.2 amu^½ Å in mass-weighted distance, and give 1.87 eV to phonons, so the emission peaks at 5.29 eV. Of that relaxation, 0.66 eV is the correction for the cell's size, mostly for the ions' polarisation beyond it. The motion and its forces are only those within the cell. By the forces that set off that motion, the phonons' mean energy is 58 meV, and so the Huang–Rhys factor is 32. That makes the band 0.77 eV wide at half its height in the cold, and 0.86 eV at 300 K. The two states' parabolas cross 3.8 eV up, which is the classical barrier to capture without light. Any error in HSE06's gap passes into these energies. Stiff modes rule the phonons' mean energy, so the Huang–Rhys factor is a lower bound. This isn't the light of a transition within Ag's own d or f shells, which wasn't calculated. In our tests of an earlier version of this method in GaN, emission peaks were 0.15 to 0.9 eV too low, or 4 to 26% of its gap.", "Where Ag has a partly filled d or f shell, its levels are less sure, since r²SCAN misplaces such a shell.", "With the Fermi level less than 1.49 eV above the valence-band top its energy is below zero, so it would form until it had pushed the Fermi level back.", "The size correction reaches 4.1 eV in the first supercell, so the energy at a charge of +3 and +2 is less sure. HSE06 often makes so wide a gap too narrow, by a few tenths of an eV or, in the widest, by over 2 eV, so levels may lie further from one edge or both than is given, and one just inside the true gap may be missed. The edges' error also passes into the formation energies of charged states, and of those with a shallow or localised carrier.", "The chemical potentials rest on energies at 0 K in r²SCAN, by our DFT code, of the elements, the host and any competing phases, each relaxed within its symmetry and searched for lower magnetic states in small cells. Those phases were picked from lists of known and predicted crystals by earlier calculations and learned potentials' estimates, so one may have been missed. Unmeasured cells that seem to be only the host with a little of the guest weren't counted.", "At a charge of +1, +2 and −1 it has pushed one Mg so far that it may have taken that atom's site, and left that atom as the interstitial. The two may then cost less apart."], "on HSE06": ["Our DFT code then relaxed the perfect cell and six of the defect's structures in HSE06, on the same lattice. The perfect cell's atoms hardly moved. The valence-band top and the gap of 9.47 eV are HSE06's by our DFT code for the crystal's own cell, whose atoms were relaxed likewise, but on a k-mesh and with its symmetry kept. That hardly changed the gap.", "At each structure's end our DFT code searched for a lower electronic state, with the net spin free. The atoms were held in that search, so it can miss a state that is lower only once they have moved. For the states that count it found none more than 0.03 eV lower.", "At a charge of −1 the defect was also relaxed from the structure and spin that it has in DD-RSH-CAM, which gave no clearly lower state that it holds tightly.", "With r²SCAN, VASP also relaxed the states that are stable or nearly so in a larger supercell, of 192 atoms whose images lie 13.1 Å apart, and corrected them likewise. That changed their energies by 0.00 eV at +2, 0.00 eV at +1, −0.04 eV at 0 and −0.08 eV at −1. One more state was run in that cell, but at a charge of +3, not every run there finished and came to rest, so its energy is less sure. HSE06 wasn't run in that cell, and its energies at those charges are given the same changes. Any other charge takes the change of the nearest one that was repeated.", "As the Fermi level rises through the gap, the defect's charge goes from +2 to +1, then −1. (+2/+1) lies 2.17 eV above the valence-band top and 7.29 eV below the conduction-band bottom. (+1/−1) lies 7.39 eV above the valence-band top and 2.08 eV below the conduction-band bottom. It takes more than one electron at once (negative U), and there the charge 0 lies 0.15 eV higher.", "Counting from the valence-band top, the study from r²SCAN's energies, in the same gap, has (+2/+1) at 2.31 eV; (+1/−1) at 7.26 eV.", "At a charge of +1, it has 3 F at 2.15 Å, and one Mg atom has moved 2.0 Å away from it. At a charge of +2, with one unpaired electron and 65% of the atoms' spin on one Ag, it has 4 F at 1.99 to 2.40 Å, and one Mg atom has moved 2.1 Å away from it. At a charge of −1, it has 5 F at 2.43 to 2.77 Å and 3 Mg at 2.47 to 2.61 Å, and one F atom has moved 2.3 Å away from it.", "The defect's own relaxation in HSE06 gained 0.05 eV at +3, 0.01 eV at +2, 0.01 eV at +1, 0.01 eV at 0 and 0.02 eV at −1.", "The following capture's numbers are only for information, and aren't settled, since one of its two states isn't counted as stable. At a charge of −1 the defect can capture a hole from the valence-band top, which frees 7.23 eV. The atoms then rearrange, by 14.5 amu^½ Å in mass-weighted distance, and give 2.10 eV to phonons, so the emission peaks at 5.14 eV. Of that relaxation, 0.64 eV is the correction for the cell's size, mostly for the ions' polarisation beyond it. The motion and its forces are only those within the cell. An atom moves by 1.5 Å or more, even to the nearest copy of the final structure. By the forces that set off that motion, the phonons' mean energy is 43 meV, and so the Huang–Rhys factor is 48. That makes the band 0.71 eV wide at half its height in the cold, and 0.86 eV at 300 K. The two states' parabolas cross 3.1 eV up, which is the classical barrier to capture without light. Any error in HSE06's gap passes into these energies. This capture is at the level (0/−1), 7.23 eV above the valence-band top and 2.24 eV below the conduction-band bottom. That isn't among the levels above, since the state at a charge of 0 misses being stable by 0.15 eV where it comes nearest. In that state, with one unpaired electron and 39% of the atoms' spin on one Ag, it has 5 F at 2.32 to 2.82 Å and 4 Mg at 2.64 Å.", "Where Ag has a partly filled d or f shell, its levels are less sure, since its starting structures and spins come from semilocal functionals, and a hybrid too can misplace such a shell.", "HSE06 often makes so wide a gap too narrow, by a few tenths of an eV or, in the widest, by over 2 eV, so levels may lie further from one edge or both than is given, and one just inside the true gap may be missed.", "At a charge of +1, +2 and −1 it has pushed one Mg so far that it may have taken that atom's site, and left that atom as the interstitial. The two may then cost less apart."], "on DD-RSH-CAM": ["Our DFT code then relaxed the perfect cell and six of the defect's structures in DD-RSH-CAM, on the same lattice. The perfect cell's atoms moved by up to 0.01 Å, which gained 0.03 eV, and the defect's structures were given the same moves beforehand. The valence-band top and the gap of 14.21 eV are DD-RSH-CAM's by our DFT code for the crystal's own cell, whose atoms were relaxed likewise, but on a k-mesh and with its symmetry kept. That widened the gap by 0.01 eV. DD-RSH-CAM's share of exact exchange falls from 100% at short range to 51% at long range, which is the inverse of the crystal's electronic permittivity, and is half way between at 0.3 Å.", "At each structure's end our DFT code searched for a lower electronic state, with the net spin free. The atoms were held in that search, so it can miss a state that is lower only once they have moved. For the states that count it found none more than 0.03 eV lower.", "At a charge of −1 the defect was also relaxed from the structure and spin that it has in HSE06, which gave no clearly lower state that it holds tightly.", "With r²SCAN, VASP also relaxed the states that are stable or nearly so in a larger supercell, of 192 atoms whose images lie 13.1 Å apart, and corrected them likewise. That changed their energies by 0.00 eV at +2, 0.00 eV at +1, −0.04 eV at 0 and −0.08 eV at −1. One more state was run in that cell, but at a charge of +3, not every run there finished and came to rest, so its energy is less sure. DD-RSH-CAM wasn't run in that cell, and its energies at those charges are given the same changes. Any other charge takes the change of the nearest one that was repeated.", "As the Fermi level rises through the gap, the defect's charge goes from +3 to +2, then +1, then −1. (+3/+2) lies 2.09 eV above the valence-band top and 12.13 eV below the conduction-band bottom. (+2/+1) lies 5.22 eV above the valence-band top and 8.99 eV below the conduction-band bottom. (+1/−1) lies 11.09 eV above the valence-band top and 3.13 eV below the conduction-band bottom. It takes more than one electron at once (negative U), and there the charge 0 lies 0.60 eV higher.", "Counting from the valence-band top, the study from r²SCAN's energies, in HSE06's gap of 9.5 eV, has (+2/+1) at 2.31 eV; (+1/−1) at 7.26 eV. That puts (+2/+1) 7.16 eV and (+1/−1) 2.21 eV below HSE06's conduction-band bottom.", "At a charge of +1, it has 3 F at 2.16 Å, and one Mg atom has moved 2.1 Å away from it. At a charge of +2, with one unpaired electron and 77% of the atoms' spin on one Ag, it has 4 F at 1.97 to 2.39 Å, and one Mg atom has moved 2.1 Å away from it. At a charge of +3, it has 4 F at 1.83 to 1.94 Å, and one Mg atom has moved 2.1 Å away from it. At a charge of −1, it has 5 F at 2.43 to 2.83 Å and 3 Mg at 2.54 to 2.65 Å, and one F atom has moved 2.5 Å away from it.", "The defect's own relaxation in DD-RSH-CAM gained 0.40 eV at +3, 0.15 eV at +2, 0.11 eV at +1, 0.06 eV at 0 and 0.19 eV at −1.", "At a charge of +2 the defect can capture an electron from the conduction-band bottom, which frees 8.99 eV. The atoms then move, by 4.8 amu^½ Å in mass-weighted distance, and give 2.17 eV to phonons, so the emission peaks at 6.82 eV. Of that relaxation, 0.71 eV is the correction for the cell's size, mostly for the ions' polarisation beyond it. The motion and its forces are only those within the cell. By the forces that set off that motion, the phonons' mean energy is 61 meV, and so the Huang–Rhys factor is 35. That makes the band 0.86 eV wide at half its height in the cold, and 0.94 eV at 300 K. The two states' parabolas cross 5.4 eV up, which is the classical barrier to capture without light. Any error in DD-RSH-CAM's gap passes into these energies. Stiff modes rule the phonons' mean energy, so the Huang–Rhys factor is a lower bound. This isn't the light of a transition within Ag's own d or f shells, which wasn't calculated. This hybrid's light, as it's calculated here, wasn't checked against measurement.", "Where Ag has a partly filled d or f shell, its levels are less sure, since its starting structures and spins come from semilocal functionals, and a hybrid too can misplace such a shell.", "In the study in r²SCAN, the last hole at a charge of +3 is bound hardly more deeply, if at all, than one that traps itself in the perfect crystal, which gains 1.42 eV with its self-interaction avoided. So it may belong or pass to the host, and that charge may not be stable. In our tests on seven alkali halides, DD-RSH-CAM's gap was within 0.45 eV of the measured one in five, and 0.8 and 1.3 eV too wide in the two fluorides. So this gap may be too wide, and levels may lie nearer one edge or both than is given.", "No charge more positive than +3 was calculated, though it may reach one, so a level may be missing, and the formation energy too high.", "At a charge of +1, +2, +3 and −1 it has pushed one Mg so far that it may have taken that atom's site, and left that atom as the interstitial. The two may then cost less apart."]}, "run_times": ["HSE06 single point, with a search for lower states, in our DFT code, 2 runs (78 to 79 atoms): 225 to 874 s each on 8 vCPUs (AMD EPYC, Intel Xeon).", "HSE06 relaxation, with a search for lower states, in our DFT code, 8 runs (78 to 79 atoms): 119 to 1,345 s each on 8 vCPUs (AMD EPYC, Intel Xeon).", "HSE06 band edges of the host in our DFT code (6 atoms): 5 s on 16 vCPUs (AMD EPYC).", "HSE06 relaxation of the host's own cell in our DFT code (6 atoms): 10 s on 8 vCPUs (AMD EPYC).", "HSE06 band edges of the host in our DFT code (6 atoms): 11 s on 8 vCPUs (AMD EPYC).", "DD-RSH-CAM single point, with a search for lower states, in our DFT code, 2 runs (78 to 79 atoms): 473 to 546 s each on 8 vCPUs (AMD EPYC, Intel Xeon).", "DD-RSH-CAM relaxation, with a search for lower states, in our DFT code, 8 runs (78 to 79 atoms): 270 to 3,015 s each on 8 vCPUs (AMD EPYC, Intel Xeon).", "DD-RSH-CAM band edges of the host in our DFT code (6 atoms): 10 s on 16 vCPUs (AMD EPYC).", "DD-RSH-CAM relaxation of the host's own cell in our DFT code (6 atoms): 80 s on 8 vCPUs (Intel Xeon).", "DD-RSH-CAM band edges of the host in our DFT code (6 atoms): 14 s on 8 vCPUs (AMD EPYC).", "HSE06 single point of a reference in our DFT code (1 atoms): 16 s on 8 vCPUs (AMD EPYC).", "r²SCAN single point, with a search for lower states, in our DFT code, 4 runs (78 to 79 atoms): 30 to 109 s each on 8 vCPUs (AMD EPYC, Intel Xeon).", "r²SCAN single point of a reference in our DFT code (1 atoms): 4 s on 8 vCPUs (AMD EPYC).", "G₀W₀ of the host in our DFT code (6 atoms): 6 s on 16 vCPUs (AMD EPYC).", "G₀W₀ of a doped supercell in our DFT code, 2 runs (79 atoms): 48 to 127 s each on 16 vCPUs (AMD EPYC)."]}